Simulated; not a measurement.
{"what": "the Ti 2p XPS line, atom by atom", "series": ["the Ti 2p line in this stack, by the atom's bonds and depth, with typical atoms of the commonest and the most unlike bondings", "the Ti 2p line of Ti in each bonding at an interface, from that of the TiN electrode there, by the stack"], "stack": "monoclinic ZrO₂(010) between TiN(001) electrodes", "model": "The clean cell has 288 atoms and an area of 108 Å², with sides of 10.7 and 10.8 Å. It repeats the electrode and the oxide with no vacuum, so it's a shorted capacitor with two interfaces, whose outer planes of metal are 21.6 Å apart. The electrode is 5 atomic planes of rock-salt TiN(001). It's strained by +3.3% and −2.3% in the plane, to fit the oxide, which has r²SCAN's lattice. The oxide has its exact formula, with no further oxygen for the electrode. From interface 1 to 2, its planes of 8 cations have 12, 12, 16, 16, 16, 16, 13 and 11 O atoms before, between and after them. The electrode has drawn O outwards, so that the oxide's outer layers are rebuilt and have O vacancies of their own. The learned potential PET-MAD annealed its faces from 2200 K, with springs that kept the electrode whole and the layers from mixing. r²SCAN took the lowest of 3 such stacks, tried 14 local disturbances on it (none of the last round lowered it by over 0.06 eV), and relaxed its atoms and period. It is one model, and a real interface has many structures. This stack's scavenging energies on an inner site of N are for the electrode's middle plane. ", "method": "XPS binding energies by ΔSCF in VASP 6.6.1, with plane waves to 420 eV and PAW potentials, in the meta-GGA r²SCAN, the meta-GGA LAK and the GGA PBEsol, each self-consistent. A binding energy is the total energy with one core electron taken from one atom, less the ground state's, with the atoms held. The valence electrons relax about the hole. The hole is spherical and has no spin, and the other core electrons are frozen, so there are no multiplets, spin–orbit splittings, satellites or widths. The structures were relaxed beforehand in our DFT code's r²SCAN. The runs have the one k-point (¼, ¼, 0), 0.2 eV of Gaussian smearing and no spin. The electron goes to the Fermi level, so the cell stays neutral. The hole's periodic images are removed by this study's own model of a Gaussian charge between grounded plates, with the oxide's calculated optical permittivity. The metal's electrons screen the hole, partly on its own atom, whose gain is counted in the bands within about 1 eV of the Fermi level. Holes are made only in the metal and within about 5.5 Å of it, since in so small a cell a further one and its images can pull the oxide's conduction band down to the Fermi level. The PAW files are N, O, Ti_sv and Zr_sv. Where mixing didn't settle, a run went on by direct minimisation, and any error from FEXCP is that first try's.", "known_errors": "Against measurements, this study's HSE06 values (r²SCAN's at metals) were off on average by 0.32 eV (28.4%) in 55 shifts of atoms at interfaces or defects (with the right sign in 50 of the 51 of 0.3 eV or more), 0.33 eV (12.1%) in 16 shifts between layers (with the right sign in 16 of the 16 of 0.3 eV or more) and 0.42 eV (42% of a typical shift of 1 eV) in 38 lines counted from another element's or from a metal's Fermi level. Our marks are 25% with nine right signs in ten for each of the first two groups, and 0.5 eV for the third. By those, the first misses. Without GeO₂'s values, whose miss led us to change Ge's PAW file, the first group was 0.29 eV (26.6%) off, and the first misses. 49 more measured values have no calculated one. A measured peak's assignment to a bonding is itself often inferred, and some were measured on another shell, as Ga's and Ge's 3d. As a test of the frozen core, HSE06's shifts between gas molecules were set against all-electron ΔSCF in PySCF: Ti 2p was, in one shift, 0.29 eV (7%) too large. The oxide's binding energies include this model's interface dipole, and are probably too high: against 18 measurements, such stacks' barriers for electrons in our DFT code's HSE06 were 0.8 eV off on average (25%) with oxidised interfaces and 1.3 eV (42%) with stoichiometric ones, mostly too low. In r²SCAN, in two stacks on Ru, a 4 × 4 mesh of k-points lowered the metal's line by 0.12 to 0.13 eV, which can be most of a metal atom's shift, and six of the oxide's by up to 0.06 eV (6% of a shift of 1 eV). In four stacks, twice the area moved eight of the oxide's lines by −0.07 to +0.12 eV. It raised most those whose hole draws part of an electron into the oxide, as happens where the barrier is low. ", "notes": ["With spin, our DFT code's r²SCAN gives some of the clean stack's atoms moments of up to 0.4 μB, which these runs lack."], "conventions": "A shift is positive where the binding energy is higher, and counts from a layer's mean line in the clean stack: Ti 2p from that of the electrode. A mean line is that of the layer's regular inner atoms, with their mean initial state and the mean screening of up to three of them. In the oxide they are those 3 to 5.5 Å from the metal, which screens them more than it would a thick film, and so unevenly that this zero is uncertain by a few tenths of an eV. A shift's initial-state part is that of the core's Kohn–Sham level in the ground state, and its final-state part is the rest, which comes from how the hole is screened. Each binding energy is calculated as a difference from the same line in a gas, and put on an absolute scale by the measured Ti 2p₃/₂ at 465.4 eV in TiCl₄ (as given in Kahk, Faraday Discuss., 236, 364, 2022). A shift uses no measured value. Bader charges are our DFT code's, in r²SCAN, without the hole. Atoms keep their numbers in the clean stack. A depth counts from the plane that divides two layers, which an interface's own atoms can lie on either side of.", "mean_lines": [{"line": "Ti 2p", "layer": "electrode", "inner_atoms": 12, "of_which_a_hole_counts_in_the_mean": 1, "shift_eV": "the zero", "Ti 2p₃/₂ binding energy from the Fermi level, eV": {"r²SCAN": 455.12, "LAK": 454.99, "PBEsol": 455.56}, "standard_deviation_of_their_initial_state_shifts_in_PBEsol_eV": 0.02}], "atoms_with_a_hole": [{"atom": "Ti113", "place": "in the electrode's outer plane at interface 1", "bonds_angstrom": {"N102": 2.073, "N109": 2.085, "N81": 2.085, "N108": 2.132, "O125": 2.181, "N101": 2.204}, "bader_charge": 1.91, "Ti 2p shift, eV": {"r²SCAN": 0.21, "LAK": 0.23, "PBEsol": 0.17}, "parts_of_PBEsol's_shift_eV": {"initial_state": 0.23, "final_state": -0.06}, "Ti 2p₃/₂ binding energy from the Fermi level, eV": {"r²SCAN": 455.33, "LAK": 455.22, "PBEsol": 455.73}}, {"atom": "Ti16", "place": "in the electrode's outer plane at interface 2", "bonds_angstrom": {"N32": 2.012, "N5": 2.078, "N4": 2.126, "N11": 2.127, "N12": 2.127}, "bader_charge": 1.77, "Ti 2p shift, eV": {"r²SCAN": -0.04, "LAK": 0.0, "PBEsol": -0.09}, "parts_of_PBEsol's_shift_eV": {"initial_state": -0.11, "final_state": 0.02}, "Ti 2p₃/₂ binding energy from the Fermi level, eV": {"r²SCAN": 455.09, "LAK": 454.99, "PBEsol": 455.47}}, {"atom": "Ti66", "place": "4.2 Å into the electrode from the electrode's outer plane at interface 2", "bonds_angstrom": {"N34": 2.091, "N68": 2.102, "N61": 2.121, "N82": 2.129, "N54": 2.137, "N49": 2.145}, "bader_charge": 1.83, "Ti 2p shift, eV": {"r²SCAN": 0.0, "LAK": 0.01, "PBEsol": 0.0}, "parts_of_PBEsol's_shift_eV": {"initial_state": 0.0, "final_state": 0.0}, "Ti 2p₃/₂ binding energy from the Fermi level, eV": {"r²SCAN": 455.12, "LAK": 455.0, "PBEsol": 455.55}}], "agreement_of_the_functionals_on_those_shifts": {"margin": 0.1, "all methods": {"on_each_atom's_sign": {"agree": 1, "disagree": 0, "too_close_to_tell": 2}, "on_each_pair's_order": {"agree": 2, "disagree": 0, "too_close_to_tell": 1}}, "LAK against r²SCAN": {"on_each_atom's_sign": {"agree": 1, "disagree": 0, "too_close_to_tell": 2}, "on_each_pair's_order": {"agree": 2, "disagree": 0, "too_close_to_tell": 1}, "mean_difference": 0.0233, "mean_absolute_difference_as_percent_of_the_mean_size": null, "mean_absolute_difference_in_changes_between_atoms_as_percent_of_their_mean_size": 12.0}, "PBEsol against r²SCAN": {"on_each_atom's_sign": {"agree": 1, "disagree": 0, "too_close_to_tell": 2}, "on_each_pair's_order": {"agree": 2, "disagree": 0, "too_close_to_tell": 1}, "mean_difference": -0.03, "mean_absolute_difference_as_percent_of_the_mean_size": null, "mean_absolute_difference_in_changes_between_atoms_as_percent_of_their_mean_size": 20.0}}, "PBEsol's initial-state shifts of all the Ti atoms, with no hole": [{"layer": "electrode", "bonded_to": "five N", "atoms": 1, "mean_eV": -0.11}, {"layer": "electrode", "bonded_to": "six N", "atoms": 36, "mean_eV": -0.1, "range_eV": [-0.23, 0.04]}, {"layer": "electrode", "bonded_to": "five N and one O", "atoms": 23, "mean_eV": 0.12, "range_eV": [-0.01, 0.23]}], "median minutes for one hole on 32 CPUs, with each functional starting from the last one's orbitals": {"PBEsol": 13.0, "r²SCAN": 7.0, "LAK": 7.4}, "run_times": ["single points of the ground state in VASP, in PBEsol, then r²SCAN, then LAK (288 atoms): 5,636 s on 32 vCPUs (Intel Xeon).", "single points with a core hole in VASP, in PBEsol, then r²SCAN, then LAK, 3 runs (288 atoms): 1,350 to 2,000 s each on 32 vCPUs (AMD EPYC)."]}